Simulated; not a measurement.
{"formula": "Na4Ce2Cl9", "space_group": "P-3c1", "property": "Bader charges", "method": {"name": "r²SCAN+U (U = 1 eV on Ce), with Bader's analysis of the density", "program": "our DFT code", "known_error": "In our tests on over 100 crystals, our DFT code's and VASP's mean charges of an element differed by 0.01 e in the median, and by about 0.3 e at most, in perchlorates, where our DFT code's match a calculation with all the electrons."}, "notes": ["A Bader charge is not an oxidation state: in a salt it's usually smaller, and in an alloy it also counts how the atoms share the space.", "Our own script averages the atoms' charges, and gives any maximum of the density on a bond between two like atoms of a non-metal or metalloid to those atoms.", "The remaining notes are on the crystal's structure and ground state.", "In our tests on UO₂, CeO₂ and CeF₃, the gap in r²SCAN+U was about 1 to 3 eV too narrow (against the measured gaps in Chen and Kaltsoyannis, J. Phys. Chem. C 126, 11426, 2022; Lukens et al., Chemical Science, 2023; and Itoh et al., Journal of Luminescence, 2009).", "r²SCAN+U can choose the wrong magnetic order, or give one to a crystal that really has none."], "caution": "The crystal's structure or ground state is in some doubt; see the notes after the results.", "values": {"mean_charges_e": {"Na": 0.89, "Ce": 1.87, "Cl": -0.81}, "mean_basin_volumes_Å3": {"Na": 9.5, "Ce": 22.3, "Cl": 36.3}}, "structure": {"cell": {"a": 7.122, "c": 18.902}, "sites": [["Na", "4d", "1/3", "2/3", 0.0145], ["Na", "4d", "1/3", "2/3", 0.3212], ["Ce", "4c", 0, 0, 0.1506], ["Cl", "6f", 0.3104, 0, 0.25], ["Cl", "12g", 0.0256, 0.3626, 0.9163]], "relaxed_in": "r²SCAN+U (U = 1 eV on Ce)", "starting_structure": "a calculated one from the Alexandria database"}, "ground_state": {"method": "r²SCAN+U", "program": "our DFT code", "energy_above_hull_meV_per_atom": 51, "magnetic_order": "ferromagnetic", "kind_of_order_is_decided_in_this_method": false}, "notes_on_the_results": {"notes": ["The remaining notes are on the crystal's structure and ground state.", "The magnetic order is undecided, since the lowest states are too close to rank with confidence."]}, "run_times": {"this_property": ["Our DFT code, r²SCAN+U single point with Bader charges (30 atoms, 54 k-points, spin-polarised): 47 s on 16 vCPUs (AMD EPYC)."]}}